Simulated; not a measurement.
{"material": "amorphous Hf₀.₆Sc₀.₄O₁.₈ on monolayer WSe₂", "family": "amorphous insulators on monolayer channels", "design": {"channel": "WSe2", "host": "Hf", "guest": "Sc", "share": 0.4, "nitrogen": 0}, "what": "one periodic stack of amorphous Hf₀.₆Sc₀.₄O₁.₈ and monolayer WSe₂, with two interfaces", "formula": "Hf27Sc18W12H8O85Se24", "method": "A stack is periodic, with one perfect trigonal prismatic sheet of 12 formula units between the two faces of a film of the insulator. The film was melted and quenched alone by the learned potential PET-MAD, with every mass set to 25 u, and four hydrogens on each face, which extra anions balance (two H₂O in an oxide). Restraints kept it within 21 Å, the anions apart, and each hydrogen on an anion near its face. That potential, with D3's dispersion, laid the sheet on the film and set the stack's height. Then r²SCAN+rVV10 relaxed its atoms for up to about eight steps at Γ, and r²SCAN at one other k-point lined up the sheet and the film's middle by the potentials at their atoms. The insulator's edges are medians over 6 cells of the glass alone, which PET-MAD quenched and r²SCAN relaxed. They are from PBE0 with 1/ε∞ of exact exchange, in one snapshot of PET-MAD's zero-point and 300 K vibrations. The sheet is cut from the 2H crystal, as r²SCAN+rVV10 relaxes that. Its edges are the free sheet's in HSE06, each moved as spin–orbit coupling moves r²SCAN's. The code is our DFT code, but for the crystal, the spin–orbit shifts and the glass's ε∞, which are VASP's.", "check_against_measurements": {"summary": "This method failed its check, against 20 barriers for holes by photoemission on MoS₂ and WS₂ of one or more layers. A change of insulator was 1.31 eV off (root mean square), where 0.5 was allowed and predicting no change gives 1.28. The values were 1.0 eV off, and the worst, one each of TiO₂ and ZnO, 2.5 eV. Three changes of channel on silica were 0.95 eV off, against 0.57. Six conduction edges by internal photoemission were from 0.4 eV too low to 1.4 eV too high. These figures are from before hydrogen was tethered to the anions in the melt. The channel's gap, which the barrier for electrons subtracts, is unchecked, as are the density, the permittivity and the bonds.", "properties": {}}, "caveats": ["The barriers rest on the dipoles of the film's faces, which the potential and the assumed amount of hydrogen set, and the standard errors leave that out. The potential feels no long-range field, and nothing keeps a film unpolarised. So a stack's barriers are for the film's middle, between faces whose own can differ by 2 eV. An insulator that is grown on a sheet may meet it quite differently, and its screening of the sheet's gap isn't included.", "A stack has a gap if r²SCAN gives it over 0.3 eV at its one k-point. The others are averaged in, and the mean is unsound if they are the majority.", "By our own rule, a cell is partly crystallised if its cations' strongest Bragg peak is over half a perfect crystal's. Glassy ones have 0.15 to 0.4 of it, and some lie between.", "The hybrid's gaps of these glasses can miss those of real films by about 2 eV either way. Silica's is 9.9 eV against a measured 8.9 (Afanas'ev and Stesmans, 2000).", "The quick quench leaves defects in some films, such as molecules of water, or silicon with under four anions."], "this_stack": {"electron_barrier_ev": 2.021, "hole_barrier_ev": 2.289, "r2scan_gap_at_one_k_point_ev": 2.293}, "mean_of_all_stacks": {"electron_barrier_ev": 1.854, "hole_barrier_ev": 2.458, "percent_with_a_gap": 100.0}, "partly_crystallised": false, "strongest_bragg_peak_of_the_cations": 0.233, "closest_pair_across_without_hydrogen": {"atoms": "Se–O", "angstrom": 3.17}, "hydrogens_on_no_anion": 0, "quench_ps": 14.7, "structure_from_learned_potential": {"lattice_angstrom": [[11.424, 0.0, 0.0], [-5.712, 9.894, 0.0], [0.0, 0.0, 25.123]], "sites_fractional": [["W", 0.1797, 0.6851, 0.0598], ["Se", 0.8475, 0.354, 0.9985], ["Se", 0.8466, 0.3522, 0.127], ["W", 0.3462, 0.0184, 0.0592], ["Se", 0.0124, 0.6847, 0.9939], ["Se", 0.0149, 0.6875, 0.1267], ["W", 0.1795, 0.1855, 0.0593], ["Se", 0.8458, 0.8518, 0.9937], ["Se", 0.8461, 0.8517, 0.1261], ["W", 0.3462, 0.5186, 0.0595], ["Se", 0.0122, 0.1858, 0.9937], ["Se", 0.0135, 0.1842, 0.1265], ["W", 0.513, 0.8519, 0.0596], ["Se", 0.179, 0.518, 0.9936], ["Se", 0.1815, 0.5201, 0.1267], ["W", 0.513, 0.3531, 0.0594], ["Se", 0.1791, 0.0182, 0.993], ["Se", 0.1801, 0.0192, 0.1255], ["W", 0.6793, 0.6851, 0.0599], ["Se", 0.3462, 0.352, 0.9929], ["Se", 0.3459, 0.3519, 0.1256], ["W", 0.8461, 0.0186, 0.0601], ["Se", 0.5131, 0.6853, 0.9933], ["Se", 0.5124, 0.6852, 0.126], ["W", 0.6788, 0.1838, 0.061], ["Se", 0.3462, 0.8513, 0.9932], ["Se", 0.3466, 0.8525, 0.1255], ["W", 0.8466, 0.5218, 0.0615], ["Se", 0.5147, 0.1856, 0.9938], ["Se", 0.5124, 0.1864, 0.1252], ["W", 0.0128, 0.8518, 0.0597], ["Se", 0.681, 0.5194, 0.9938], ["Se", 0.6778, 0.5188, 0.1267], ["W", 0.0158, 0.3524, 0.0612], ["Se", 0.6801, 0.0195, 0.9938], ["Se", 0.6789, 0.0175, 0.1267], ["O", 0.8321, 0.3079, 0.8812], ["Hf", 0.0093, 0.3453, 0.8348], ["O", 0.7306, 0.512, 0.8319], ["O", 0.8713, 0.7565, 0.6155], ["Hf", 0.7189, 0.3108, 0.3227], ["O", 0.9332, 0.0861, 0.6068], ["Sc", 0.3945, 0.5492, 0.657], ["Sc", 0.1763, 0.0486, 0.3851], ["O", 0.8732, 0.5043, 0.3136], ["O", 0.1927, 0.7011, 0.6977], ["O", 0.2423, 0.094, 0.3159], ["O", 0.5176, 0.2071, 0.3377], ["O", 0.0904, 0.5381, 0.8507], ["O", 0.2137, 0.5195, 0.3538], ["Hf", 0.5148, 0.6767, 0.4164], ["Hf", 0.1828, 0.5237, 0.4398], ["Hf", 0.7906, 0.2624, 0.4423], ["O", 0.3398, 0.2807, 0.7894], ["Sc", 0.7805, 0.1211, 0.6378], ["O", 0.5897, 0.9884, 0.687], ["O", 0.0431, 0.8854, 0.4568], ["O", 0.6904, 0.9318, 0.7867], ["O", 0.1179, 0.8997, 0.6763], ["O", 0.5903, 0.8923, 0.4308], ["O", 0.7465, 0.1731, 0.3631], ["Hf", 0.9928, 0.9567, 0.6312], ["Hf", 0.8889, 0.003, 0.766], ["O", 0.1028, 0.1345, 0.5227], ["O", 0.6728, 0.6738, 0.7643], ["O", 0.6757, 0.102, 0.5688], ["Hf", 0.3627, 0.0173, 0.3098], ["O", 0.9082, 0.7298, 0.7246], ["Sc", 0.9673, 0.4337, 0.5595], ["O", 0.3339, 0.0002, 0.3997], ["Sc", 0.5003, 0.6763, 0.5496], ["O", 0.5184, 0.726, 0.3422], ["Sc", 0.1593, 0.169, 0.8271], ["O", 0.1828, 0.1456, 0.6362], ["O", 0.8235, 0.1107, 0.4697], ["Sc", 0.3407, 0.7253, 0.3326], ["Hf", 0.0107, 0.6753, 0.6703], ["O", 0.988, 0.3558, 0.4289], ["O", 0.2047, 0.7862, 0.3121], ["O", 0.4592, 0.4548, 0.7077], ["O", 0.7484, 0.5388, 0.6632], ["Hf", 0.655, 0.9717, 0.511], ["Sc", 0.6186, 0.3278, 0.6723], ["O", 0.4037, 0.0412, 0.2329], ["Hf", 0.1929, 0.0232, 0.509], ["O", 0.1073, 0.0969, 0.7489], ["Hf", 0.7217, 0.584, 0.5786], ["O", 0.6935, 0.2437, 0.25], ["O", 0.2228, 0.8468, 0.4981], ["O", 0.5889, 0.631, 0.62], ["O", 0.514, 0.1657, 0.6238], ["O", 0.0727, 0.7439, 0.8], ["O", 0.4556, 0.5705, 0.8236], ["Sc", 0.5291, 0.4684, 0.7843], ["O", 0.0439, 0.6197, 0.5984], ["O", 0.1864, 0.3426, 0.8645], ["O", 0.8747, 0.6566, 0.4097], ["O", 0.1065, 0.4217, 0.7644], ["O", 0.331, 0.887, 0.6258], ["O", 0.9658, 0.5307, 0.7248], ["O", 0.7041, 0.3702, 0.4076], ["O", 0.9466, 0.889, 0.8084], ["O", 0.38, 0.5783, 0.4799], ["O", 0.7954, 0.3379, 0.5138], ["O", 0.3554, 0.7533, 0.7823], ["Sc", 0.1156, 0.9114, 0.7575], ["Hf", 0.3814, 0.3863, 0.4874], ["O", 0.3164, 0.3774, 0.5604], ["O", 0.0572, 0.3349, 0.5299], ["O", 0.1217, 0.9366, 0.5779], ["Hf", 0.0268, 0.6981, 0.4739], ["O", 0.573, 0.121, 0.8025], ["Sc", 0.9533, 0.3539, 0.7083], ["Sc", 0.3938, 0.8963, 0.4515], ["Hf", 0.7276, 0.6973, 0.6872], ["O", 0.0127, 0.8561, 0.3474], ["Hf", 0.524, 0.7377, 0.7835], ["O", 0.3702, 0.1111, 0.5468], ["Hf", 0.1479, 0.6237, 0.7788], ["O", 0.2135, 0.3579, 0.441], ["O", 0.9621, 0.3249, 0.6247], ["O", 0.8409, 0.2978, 0.7846], ["O", 0.3482, 0.6469, 0.5988], ["Hf", 0.1194, 0.2709, 0.5948], ["Sc", 0.2678, 0.2682, 0.708], ["O", 0.5974, 0.3325, 0.7569], ["O", 0.2392, 0.0346, 0.8286], ["O", 0.6635, 0.3923, 0.5868], ["O", 0.114, 0.5863, 0.5052], ["Hf", 0.0319, 0.2053, 0.4653], ["Sc", 0.6918, 0.1051, 0.7481], ["Sc", 0.6475, 0.9608, 0.3565], ["O", 0.6838, 0.8384, 0.5434], ["Sc", 0.2582, 0.7427, 0.5678], ["O", 0.8444, 0.9026, 0.6909], ["Hf", 0.3098, 0.0541, 0.6292], ["O", 0.3312, 0.9615, 0.7425], ["O", 0.0099, 0.0645, 0.4091], ["Hf", 0.5837, 0.2178, 0.5476], ["Sc", 0.4846, 0.2045, 0.4199], ["Sc", 0.8688, 0.6892, 0.8008], ["O", 0.7995, 0.9164, 0.3415], ["O", 0.3832, 0.1812, 0.6983], ["O", 0.843, 0.6087, 0.5117], ["O", 0.3386, 0.719, 0.4132], ["O", 0.5424, 0.334, 0.486], ["O", 0.0812, 0.6323, 0.409], ["O", 0.4795, 0.9291, 0.3237], ["O", 0.3001, 0.1825, 0.4481], ["O", 0.7447, 0.2569, 0.6842], ["Hf", 0.4197, 0.1476, 0.7779], ["Hf", 0.6882, 0.5294, 0.4503], ["Hf", 0.0128, 0.6775, 0.3439], ["O", 0.9718, 0.146, 0.8252], ["O", 0.8763, 0.141, 0.7159], ["O", 0.51, 0.2533, 0.8608], ["Hf", 0.3913, 0.8497, 0.699], ["O", 0.5095, 0.4899, 0.4156], ["O", 0.4486, 0.8391, 0.5217], ["Hf", 0.888, 0.855, 0.4029], ["O", 0.2095, 0.3808, 0.6627], ["O", 0.585, 0.5573, 0.5186], ["O", 0.4787, 0.7147, 0.7053], ["O", 0.7071, 0.7306, 0.4353], ["O", 0.5687, 0.1098, 0.4673], ["Hf", 0.703, 0.3264, 0.8264], ["H", 0.6087, 0.1771, 0.2343], ["H", 0.1833, 0.4314, 0.3391], ["H", 0.3556, 0.0697, 0.2098], ["H", 0.8748, 0.9775, 0.3196], ["H", 0.841, 0.3351, 0.9183], ["H", 0.2311, 0.9625, 0.8511], ["H", 0.272, 0.4262, 0.8589], ["H", 0.4862, 0.3067, 0.8831]]}, "structure_after_r2scan": {"lattice_angstrom": [[11.424, 0.0, 0.0], [-5.712, 9.894, 0.0], [0.0, 0.0, 25.123]], "sites_fractional": [["W", 0.3026, 0.8041, 0.0548], ["Se", 0.9702, 0.4721, 0.9901], ["Se", 0.9688, 0.4712, 0.1221], ["W", 0.4692, 0.1369, 0.0547], ["Se", 0.1354, 0.804, 0.9884], ["Se", 0.1366, 0.8047, 0.1217], ["W", 0.302, 0.3046, 0.0552], ["Se", 0.969, 0.9714, 0.9886], ["Se", 0.9687, 0.9697, 0.1217], ["W", 0.4688, 0.6373, 0.0548], ["Se", 0.1345, 0.304, 0.9895], ["Se", 0.1358, 0.3041, 0.1223], ["W", 0.6358, 0.9704, 0.0547], ["Se", 0.3017, 0.6366, 0.9884], ["Se", 0.3034, 0.6386, 0.1217], ["W", 0.6354, 0.4707, 0.0551], ["Se", 0.3017, 0.1376, 0.9886], ["Se", 0.3024, 0.1374, 0.1209], ["W", 0.8022, 0.8038, 0.0549], ["Se", 0.4685, 0.4703, 0.9883], ["Se", 0.469, 0.4711, 0.1215], ["W", 0.9688, 0.1371, 0.0559], ["Se", 0.6356, 0.8036, 0.9882], ["Se", 0.6356, 0.8039, 0.1213], ["W", 0.802, 0.3036, 0.0557], ["Se", 0.4692, 0.9706, 0.9879], ["Se", 0.4699, 0.9704, 0.121], ["W", 0.969, 0.6385, 0.0555], ["Se", 0.6359, 0.3044, 0.9889], ["Se", 0.6348, 0.3037, 0.1217], ["W", 0.1352, 0.9702, 0.055], ["Se", 0.8024, 0.6372, 0.9884], ["Se", 0.8017, 0.6374, 0.1217], ["W", 0.1363, 0.4711, 0.0559], ["Se", 0.8032, 0.1372, 0.9891], ["Se", 0.8013, 0.1365, 0.1221], ["O", 0.8099, 0.2985, 0.8857], ["Hf", 0.9782, 0.3165, 0.8356], ["O", 0.6942, 0.4789, 0.8323], ["O", 0.8395, 0.727, 0.6171], ["Hf", 0.6858, 0.277, 0.3243], ["O", 0.9012, 0.0557, 0.6085], ["Sc", 0.3631, 0.5162, 0.658], ["Sc", 0.1438, 0.0164, 0.3866], ["O", 0.8409, 0.471, 0.3156], ["O", 0.1596, 0.6684, 0.6984], ["O", 0.2087, 0.0592, 0.317], ["O", 0.4849, 0.1742, 0.3394], ["O", 0.0627, 0.5095, 0.8518], ["O", 0.1815, 0.4874, 0.3555], ["Hf", 0.4832, 0.645, 0.4175], ["Hf", 0.151, 0.4923, 0.4416], ["Hf", 0.7588, 0.23, 0.4434], ["O", 0.3087, 0.2495, 0.7897], ["Sc", 0.7465, 0.0884, 0.6396], ["O", 0.5572, 0.956, 0.688], ["O", 0.0126, 0.8535, 0.4579], ["O", 0.6571, 0.9008, 0.7879], ["O", 0.0868, 0.8686, 0.6775], ["O", 0.5594, 0.8611, 0.4319], ["O", 0.714, 0.1403, 0.3649], ["Hf", 0.9613, 0.9268, 0.6334], ["Hf", 0.8554, 0.9732, 0.7681], ["O", 0.0723, 0.1049, 0.5242], ["O", 0.6399, 0.6413, 0.7652], ["O", 0.6419, 0.0697, 0.5703], ["Hf", 0.3302, 0.9852, 0.3104], ["O", 0.8767, 0.7022, 0.7258], ["Sc", 0.933, 0.402, 0.5611], ["O", 0.3003, 0.9674, 0.4006], ["Sc", 0.4681, 0.6444, 0.5508], ["O", 0.4869, 0.695, 0.3435], ["Sc", 0.1281, 0.1397, 0.8273], ["O", 0.1511, 0.1143, 0.6373], ["O", 0.7916, 0.0798, 0.4718], ["Sc", 0.3076, 0.6927, 0.3338], ["Hf", 0.9772, 0.6446, 0.6715], ["O", 0.956, 0.326, 0.4305], ["O", 0.1724, 0.7545, 0.3132], ["O", 0.4307, 0.4197, 0.7071], ["O", 0.7185, 0.5106, 0.6648], ["Hf", 0.6216, 0.9404, 0.5121], ["Sc", 0.5847, 0.2984, 0.6742], ["O", 0.3788, 0.0199, 0.234], ["Hf", 0.1606, 0.9914, 0.5107], ["O", 0.0734, 0.0659, 0.7496], ["Hf", 0.691, 0.5536, 0.5801], ["O", 0.6605, 0.2057, 0.2524], ["O", 0.1911, 0.8151, 0.4998], ["O", 0.5573, 0.6008, 0.621], ["O", 0.4817, 0.1369, 0.6252], ["O", 0.0394, 0.7132, 0.8009], ["O", 0.422, 0.5367, 0.8243], ["Sc", 0.4979, 0.4353, 0.7852], ["O", 0.0099, 0.5886, 0.5997], ["O", 0.1587, 0.316, 0.8618], ["O", 0.8429, 0.6238, 0.4112], ["O", 0.0713, 0.3912, 0.765], ["O", 0.299, 0.8559, 0.6271], ["O", 0.9312, 0.5011, 0.7268], ["O", 0.6707, 0.3373, 0.4091], ["O", 0.9124, 0.8576, 0.8097], ["O", 0.3486, 0.5471, 0.4812], ["O", 0.7621, 0.3051, 0.5148], ["O", 0.3232, 0.72, 0.7826], ["Sc", 0.0811, 0.8796, 0.7584], ["Hf", 0.3495, 0.3542, 0.4886], ["O", 0.286, 0.3477, 0.5621], ["O", 0.0255, 0.3048, 0.5317], ["O", 0.0877, 0.9053, 0.579], ["Hf", 0.995, 0.6661, 0.4752], ["O", 0.5412, 0.0895, 0.8053], ["Sc", 0.9177, 0.3232, 0.7094], ["Sc", 0.3604, 0.8637, 0.4524], ["Hf", 0.6956, 0.6687, 0.6883], ["O", 0.9792, 0.8231, 0.3485], ["Hf", 0.4917, 0.7051, 0.785], ["O", 0.3381, 0.0781, 0.5479], ["Hf", 0.1145, 0.5929, 0.7796], ["O", 0.1811, 0.3263, 0.4428], ["O", 0.9284, 0.2933, 0.6265], ["O", 0.8059, 0.2645, 0.7873], ["O", 0.3161, 0.6157, 0.6005], ["Hf", 0.0873, 0.24, 0.5961], ["Sc", 0.2363, 0.2352, 0.7089], ["O", 0.5644, 0.298, 0.7587], ["O", 0.2042, 0.0032, 0.8296], ["O", 0.6338, 0.3623, 0.5884], ["O", 0.0809, 0.5544, 0.5066], ["Hf", 0.9999, 0.1738, 0.4671], ["Sc", 0.658, 0.0739, 0.7498], ["Sc", 0.6155, 0.9279, 0.3572], ["O", 0.6516, 0.8068, 0.5433], ["Sc", 0.2271, 0.712, 0.5691], ["O", 0.8118, 0.8731, 0.6926], ["Hf", 0.2777, 0.0222, 0.6303], ["O", 0.3, 0.9275, 0.7444], ["O", 0.9777, 0.0321, 0.4117], ["Hf", 0.5518, 0.1873, 0.5491], ["Sc", 0.4521, 0.1715, 0.4214], ["Sc", 0.835, 0.6583, 0.802], ["O", 0.7684, 0.8832, 0.3429], ["O", 0.3486, 0.1452, 0.7003], ["O", 0.8108, 0.5766, 0.5132], ["O", 0.3077, 0.6872, 0.4144], ["O", 0.5102, 0.3017, 0.4876], ["O", 0.0531, 0.6052, 0.4101], ["O", 0.4458, 0.8962, 0.3262], ["O", 0.2681, 0.1506, 0.4494], ["O", 0.7104, 0.2252, 0.6858], ["Hf", 0.387, 0.1133, 0.78], ["Hf", 0.6564, 0.4974, 0.4518], ["Hf", 0.9799, 0.6452, 0.3451], ["O", 0.9397, 0.116, 0.827], ["O", 0.8431, 0.1111, 0.7178], ["O", 0.4741, 0.22, 0.8621], ["Hf", 0.3586, 0.8159, 0.7006], ["O", 0.4771, 0.4575, 0.4175], ["O", 0.4156, 0.8057, 0.5227], ["Hf", 0.8565, 0.823, 0.4044], ["O", 0.178, 0.3489, 0.6642], ["O", 0.5534, 0.5252, 0.52], ["O", 0.4478, 0.6811, 0.7067], ["O", 0.6751, 0.6979, 0.4361], ["O", 0.535, 0.0764, 0.4687], ["Hf", 0.6695, 0.2943, 0.8295], ["H", 0.5752, 0.14, 0.2363], ["H", 0.1497, 0.3996, 0.3401], ["H", 0.3437, 0.0636, 0.2114], ["H", 0.8419, 0.9394, 0.3193], ["H", 0.842, 0.3628, 0.9146], ["H", 0.192, 0.9301, 0.8525], ["H", 0.2451, 0.3992, 0.8555], ["H", 0.4463, 0.273, 0.8827]]}, "definitions": "The barrier for holes is the channel's valence edge less the insulator's, and that for electrons is the insulator's conduction edge less the channel's. By our own rule, the glass's valence edge passes over one filled level for every 20 anions, which in oxides usually puts it 0.2 to 0.7 eV under the highest, and with nitrogen can put it further. Its conduction edge passes over up to as many empty levels that are spread over fewer than ten atoms.", "run_times": ["r²SCAN and HSE06 on the channel in our DFT code, 2 runs (3 to 12 atoms): 24 to 45 s each on 16 vCPUs (AMD EPYC, Intel Xeon).", "melt, quench and vibrations of the glass with PET-MAD, 6 runs (98 atoms): 1,134 to 1,281 s each on 4 vCPUs (Intel Xeon).", "r²SCAN relaxation of the glass in our DFT code, 6 runs (98 atoms): 154 to 332 s each on 16 vCPUs (AMD EPYC, Intel Xeon).", "levels of the glass in our DFT code, once with HSE06 and twice with dielectric-dependent PBE0, 6 runs (98 atoms): 350 to 711 s each on 16 vCPUs (AMD EPYC, Intel Xeon).", "melt and quench of the film with PET-MAD, 16 runs (138 atoms): 1,735 to 2,803 s each on 4 vCPUs (AMD EPYC).", "relaxation of the sheet on the film with PET-MAD and D3, 16 runs (174 atoms): 469 to 743 s each on 4 vCPUs (AMD EPYC).", "r²SCAN+rVV10 relaxation of the stack in our DFT code, 16 runs (174 atoms): 105 to 289 s each on 16 vCPUs (AMD EPYC, Intel Xeon)."]}